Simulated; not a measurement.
{"formula": "Zr6IrGa2", "space_group": "P-62m", "property": "relaxed structure and formation energy", "method": {"name": "r²SCAN", "program": "dft", "known_error": "On alloys and other crystals with few anions or none in our tests, it missed measured formation enthalpies by 0.05 eV per atom and volumes by 1.5% on average. Its competing phases and elements may have used any of our builds. Put on one zero, their energies agreed within 0.13 meV per atom in nine of ten, but about one magnetic run in fifty ended in another state."}, "notes": ["A learned potential took the relaxation's first steps, and DFT finished it. No distortion of lower symmetry was looked for, except any that an order of spins or orbitals brings, so the crystal may be unstable against one.", "The values with spin–orbit coupling rest on a further run, with no atom moved. All the others leave it out.", "The hull is built from a list of measured and predicted phases of these elements, in the same method. Most of those were relaxed by a learned potential and then loosely by DFT, which in a few left the potential's cell as it was.", "In our tests the cohesive energies of 22 transition metals missed by 0.4 eV per atom on average, and a compound carries its elements' errors in proportion.", "The states at the Fermi level are averaged over about 0.1 eV.", "A label such as Zr1 counts that element's sites, in the structure's order.", "The formation energy is relative to ω-Zr (lower in r²SCAN than its usual form), fcc Ir and α-Ga.", "Our list of phases has no other structure of this formula, so none was compared."], "structure": {"cell": {"a": 7.893, "c": 3.42}, "sites": [["Zr", "3f", 0.4041, 0, 0], ["Zr", "3g", 0.74, 0, 0.5], ["Ir", "1a", 0, 0, 0], ["Ga", "2d", "1/3", "2/3", 0.5]], "relaxed_in": "r²SCAN", "before_relaxation": {"source": "a guess, made by putting other elements into another crystal's structure, and relaxing or resizing it with learned potentials", "space_group": "P-62m", "cell": {"a": 7.903, "c": 3.419}, "sites": [["Zr", "3f", 0.4031, 0, 0], ["Zr", "3g", 0.7386, 0, 0.5], ["Ir", "1a", 0, 0, 0], ["Ga", "2d", "1/3", "2/3", 0.5]]}}, "values": {"formation_energy_eV_per_atom": -0.577, "energy_above_hull_meV_per_atom": 31, "cohesive_energy_eV_per_atom": 5.79, "band_gap_eV": 0.0, "states_at_fermi_level_per_eV_per_atom": 1.13, "unenhanced_sommerfeld_coefficient_mJ_per_K2_per_mol_of_atoms": 2.67, "density_g_per_cm3": 7.91, "volume_Å3_per_atom": 20.5, "magnetic_order": "none", "formation_energy_with_spin_orbit_eV_per_atom": -0.579, "band_gap_with_spin_orbit_eV": 0.0, "states_at_fermi_level_with_spin_orbit_per_eV_per_atom": 1.1, "dimensions_of_bonding": 3, "is_polar": false, "nearest_neighbours_Å": {"Zr–Ir": 2.67, "Zr–Ga": 2.95}, "neighbours": {"Zr1": "4 Ga at 2.95 Å, 8 Zr (2 at 3.15, 4 at 3.28 and 2 at 3.42 Å) and 1 Ir at 3.19 Å", "Zr2": "2 Ir at 2.67 Å (80° apart), 2 Ga at 2.96 Å and 10 Zr at 3.15 to 3.55 Å", "Ir": "9 Zr (6 at 2.67 and 3 at 3.19 Å)", "Ga": "9 Zr (6 at 2.95 and 3 at 2.96 Å)"}, "shortest_distances_of_other_pairs_Å": {"Ir–Ir": 3.42, "Ga–Ga": 3.42}, "lowest_mixture_of_other_formulas": [{"formula": "Zr2Ga", "space_group": "I4/mcm", "share_of_atoms": 0.667, "formation_energy_eV_per_atom": -0.53, "structure_is_from": "the Materials Project"}, {"formula": "Zr2Ir", "space_group": "Pnma", "share_of_atoms": 0.333, "formation_energy_eV_per_atom": -0.765, "structure_is_from": "Alexandria"}], "energy_above_that_mixture_meV_per_atom": 31}, "notes_on_the_results": {"notes": ["The relaxed crystal is itself among the listed phases, one built by analogy with a form of Zr₆CoGa₂.", "No lower state came from starting with parallel or opposed spins."]}, "run_times": {"relaxation_and_ground_state": ["The learned potential PET-MAD, first guess at the structure, which DFT may not use (9 atoms): 13 s on 4 vCPUs (AMD EPYC).", "r²SCAN single point, 14 runs (9 atoms): from 11 s (250 k-points, light settings) to 75 s (250 k-points, spin-polarised, light settings) on 4 vCPUs (AMD EPYC), summing to 8.1 min.", "r²SCAN single point, 4 runs (18 atoms, spin-polarised, light settings): from 14 s (5×5×5 k-mesh) to 65 s (180 k-points) on 16 vCPUs (AMD EPYC), summing to 2.2 min.", "r²SCAN relaxation (9 atoms, 275 k-points, 5 steps): 23 s on 4 vCPUs (AMD EPYC).", "r²SCAN relaxation (9 atoms, 686 k-points, 4 steps): 16 s on 16 vCPUs (AMD EPYC).", "r²SCAN single point with band energies (9 atoms, 300 k-points, bands at 140 k-points): 12 s on 16 vCPUs (AMD EPYC).", "r²SCAN single point with density of states (9 atoms, 144 k-points, 1,152-point k-mesh for the density of states): 23 s on 4 vCPUs (AMD EPYC).", "r²SCAN+SOC single point with density of states (9 atoms, 144 k-points, 1,152-point k-mesh for the density of states): 30 s on 16 vCPUs (AMD EPYC).", "Together these used 87 vCPU-minutes."]}}